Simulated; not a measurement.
{"formula": "LaAuPb", "space_group": "P6_3/mmc", "property": "band gap", "method": {"name": "HSE06, without phonons or spin–orbit coupling, but for the values that name the coupling", "program": "dft", "known_error": "In our tests HSE06 closed several narrow gaps, of up to 0.3 eV, and an optical one of 0.75 eV. A zero can also be false where the real crystal has a lower symmetry."}, "notes": ["The remaining notes are on the crystal's structure and ground state.", "A real form can lie above another if it is made at high pressure or temperature. DFT can also misrank two forms, as r²SCAN puts rutile above anatase, and hcp Co above bcc."], "structure": {"cell": {"a": 4.831, "c": 8.248}, "sites": [["La", "2a", 0, 0, 0], ["Au", "2c", "1/3", "2/3", 0.25], ["Pb", "2d", "1/3", "2/3", 0.75]], "relaxed_in": "r²SCAN", "starting_structure": "a calculated one from the Materials Project"}, "values": {"band_gap_eV": 0.0, "band_gap_with_spin_orbit_eV": 0.0}, "ground_state": {"method": "r²SCAN", "program": "dft", "energy_above_hull_meV_per_atom": 101, "band_gap_eV": 0.0, "band_gap_with_spin_orbit_eV": 0.0, "magnetic_order": "none"}, "notes_on_the_results": {"notes": ["When HSE06 is made self-consistent with spin–orbit coupling, any gap is still under 0.05 eV.", "The remaining notes are on the crystal's structure and ground state.", "The crystal lies 101 meV per atom above another structure of this formula, one built by analogy with a form of GdAuPb, in space group F-43m."]}, "run_times": {"this_property": ["HSE06 single point with band energies (6 atoms, 144 k-points, bands at 3 k-points): 82 s on 16 vCPUs (AMD EPYC).", "HSE06+SOC single point with band energies (6 atoms, 144 k-points, bands at 3 k-points): 11 min on 16 vCPUs (AMD EPYC).", "Together these used 3.4 vCPU-hours."]}}